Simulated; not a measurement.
{"formula": "Ac2NpN2Te2", "space_group": "C2/m", "property": "effective masses", "method": {"name": "r²SCAN+rVV10 without spin–orbit coupling or phonons, as the bare bands' conductivity masses, averaged over each edge's carriers at 300 K", "program": "The DFT code and BoltzTraP2 26.3.1", "known_error": "We have no test on magnets or on f bands, whose masses depend strongly on the functional."}, "notes": ["A carrier's mass is the harmonic mean over directions.", "The distance to the next band is the least at one k-point, among the states within 0.1 eV of the edge.", "The moments are held in their order, which a real crystal may have lost at 300 K. Another order, even of nearly the same energy, can halve or double a heavy mass.", "Values are capped at 50 mₑ. A heavier mass is only rough, and the interpolation's noise can make it far too light.", "In reality an actinide's 5f bands are much changed by spin–orbit coupling and by correlation, which are left out, so the figures for any edge that is made of them are only a rough guide.", "The remaining notes are on the crystal's structure and ground state.", "A partly filled 5f shell has several states in r²SCAN, and a calculation can end in one that is up to 0.1 eV per atom above the lowest, with another gap and another ranking of the magnetic orders.", "The ground state's moments on neptunium are the spins alone, without the orbital moments that spin–orbit coupling brings. The real moments on neptunium, and their order, may be quite different, or they may vanish.", "r²SCAN puts the filled 5f levels of neptunium too high and the empty ones too low, so the real gap may be much wider than r²SCAN's.", "The ground state's two gaps alone don't show whether spin–orbit coupling has inverted the bands.", "With spin–orbit coupling a gap in r²SCAN+rVV10 is usually too narrow, unless the bands are inverted, so it needn't be nearer the real one than the gap without.", "r²SCAN+rVV10 can choose the wrong magnetic order, or give one to a crystal that really has none."], "caution": "Some of these results are doubtful; see the notes after them.", "structure": {"cell": {"a": 12.685, "b": 4.269, "c": 8.024, "beta": 121.89}, "sites": [["Ac", "4i", 0.1949, 0, 0.759], ["Np", "2a", 0, 0, 0], ["N", "4i", 0.1819, 0, 0.0692], ["Te", "4i", 0.4347, 0, 0.667]], "relaxed_in": "r²SCAN+rVV10", "starting_structure": "a calculated one from the Alexandria database"}, "values": {"electron_mass_mₑ": 0.24, "electron_masses_by_direction_mₑ": {"along b": 0.097, "at 4° from c": 0.59, "at 4° from the normal to the bc plane": 1.9}, "electron_density_of_states_mass_mₑ": 0.42, "effective_density_of_conduction_states_at_300_K_per_cm3": 6.9e+18, "distance_to_the_next_conduction_band_of_its_spin_eV": 0.5, "hole_mass_mₑ": 0.77, "hole_masses_by_direction_mₑ": {"along b": 0.26, "at 11° from a": 34, "at 11° from the normal to the ab plane": "over 50"}, "hole_density_of_states_mass_mₑ": 2.8, "effective_density_of_valence_states_at_300_K_per_cm3": 1.2e+20, "distance_to_the_next_valence_band_of_its_spin_eV": 0.02}, "ground_state": {"method": "r²SCAN+rVV10", "program": "dft", "energy_above_hull_meV_per_atom": 0, "magnetic_order": "antiferromagnetic"}, "notes_on_the_results": {"notes": ["Spin–orbit coupling, which is left out, takes much of r²SCAN+rVV10's gap, so the real masses may be far from these, and even several times lighter.", "Holes: 0.26 mₑ along b, 34.2 at 11° from a and 59 at 11° from the normal to the ab plane, with a harmonic mean of 0.77. Their density-of-states mass, with all bands and valleys, is 2.84 mₑ. At the edge's own wavevector, the next band of its spin lies 0.26 eV lower. Among the states within 0.1 eV of the edge, that vertical distance falls to about 0.02 eV.", "The gap of these bands, 0.25 eV, is well under HSE06's, 0.97, so a light band's mass is probably too light.", "The magnetic cell is twice as large as the crystal's primitive cell. That folds the bands, so the next band can be the same one, brought from another wavevector."]}, "run_times": {"this_property": ["r²SCAN+rVV10 single point with band energies, 6 runs (14 atoms, 288 k-points, spin-polarised): from 2.4 min (bands at 188 k-points) to 4.6 min (bands at 255 k-points) on 16 vCPUs, summing to 19 min.", "BoltzTraP2, band interpolation and Boltzmann transport (14 atoms, 10 bands, 713 irreducible k-points): 27 s on 4 vCPUs (AMD EPYC).", "Together these used 5.0 vCPU-hours."]}}